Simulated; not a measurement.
{"formula": "Cs2NaFeF6", "space_group": "Fm-3m", "property": "quasiparticle band gap", "method": {"name": "G₀W₀ from r²SCAN, without phonons or spin–orbit coupling, but for the values that name the coupling", "program": "VASP 6.6.1", "known_error": "In our tests on 16 magnetic insulators of 3d metals, G₀W₀ from r²SCAN missed the measured gap, mostly an optical one, by 0.35 eV on average and by 1.1 at worst, and was usually too narrow."}, "notes": ["The d orbitals of Fe are filled as in the ground state, but neither r²SCAN nor G₀W₀ has a U.", "Whether the gap is direct is judged in the zone of the magnetic cell, which is twice as large as the crystal's primitive cell and folds its bands.", "Excitations within a partly filled d shell can absorb light far below this gap.", "VASP gives the quasiparticle levels, in the ground state's magnetic order, and our own scripts extrapolate them in k-points and basis and interpolate them between k-points.", "The remaining notes are on the crystal's structure and ground state.", "The measured crystal that matches it was made under high pressure, and may be only metastable at normal pressure.", "r²SCAN+U can choose the wrong magnetic order, or give one to a crystal that really has none."], "caution": "Some of these results are doubtful; see the notes after them.", "structure": {"cell": {"a": 8.721}, "sites": [["Cs", "8c", 0.25, 0.25, 0.25], ["Na", "4a", 0, 0, 0], ["Fe", "4b", 0.5, 0.5, 0.5], ["F", "24e", 0.275, 0, 0]], "relaxed_in": "r²SCAN+U (U = 2.5 eV on Fe)", "starting_structure": "a measured one from the Crystallography Open Database"}, "values": {"band_gap_eV": 6.47, "gap_type": "direct, or nearly so", "least_direct_gap_eV": 6.47, "numerical_error_eV": 0.19, "band_gap_with_spin_orbit_eV": 6.46, "band_gap_in_r²SCAN_eV": 2.89, "quasiparticle_weight_at_valence_top": 0.79, "quasiparticle_weight_at_conduction_bottom": 0.71}, "ground_state": {"method": "r²SCAN+U", "program": "our DFT code", "energy_above_hull_meV_per_atom": 0, "band_gap_eV": 3.98, "magnetic_order": "antiferromagnetic"}, "notes_on_the_results": {"notes": ["Other k-points, in another valley or along a flat band, lie so near an edge in energy that whether the gap is direct is too close to tell.", "By their charge within the atoms' spheres, the states at the top are 50% F p and 42% Fe d, and those at the bottom 84% Fe d. In these runs r²SCAN's own gap is 2.89 eV. The electrons' permittivity ε∞, in the RPA on r²SCAN's orbitals, is 2.3 on the finest mesh. The quasiparticles' weights Z are 0.79 at the top and 0.71 at the bottom.", "Convergence: meshes of 2 and 8 k-points, with the screening and the empty bands cut off at 100 eV, put the two edge states 7.25 eV apart. Extrapolating the mesh changes that by +0.01 eV, and extrapolating the basis by −0.79 eV. These steps are numerical, and only their sum is G₀W₀'s gap. The basis's effect was found on a coarse mesh, in the chemical cell with parallel spins, with cutoffs of up to 340 eV, and carried to these states by a fit on their orbitals. The gap's numerical error is about ±0.19 eV, mostly from the basis.", "With spin–orbit coupling and the spins along c, the gap is 6.46 eV. The shifts are those of like states in self-consistent r²SCAN+U, at the edges' k-points and others near them in energy. That run has a U of 4 eV, starts from the collinear filling of the d orbitals, and tries no other."]}, "run_times": {"this_property": ["VASP, G₀W₀@r²SCAN quasiparticle energies with ground states in r²SCAN+U and r²SCAN, 2 runs (100 eV screening cutoff, spin-polarised): 3.8 min (10 atoms, 4 k-points, 416 bands) and 9.3 min (20 atoms, 2 k-points, 832 bands) on 16 vCPUs.", "VASP, G₀W₀@r²SCAN quasiparticle energies with ground states in r²SCAN+U and r²SCAN, 3 runs (spin-polarised): from 15 min (10 atoms, 4 k-points, 1,632 bands, 260 eV screening cutoff) to 45 min (20 atoms, 2×2×2 k-mesh, 832 bands, 100 eV screening cutoff) on 32 vCPUs, summing to 96 min.", "VASP, r²SCAN+U band energies with and without spin–orbit coupling, including ground states in r²SCAN+U and r²SCAN (20 atoms, 2 k-points, spin-polarised): 36 min on 16 vCPUs (AMD EPYC).", "Together these used 64 vCPU-hours."]}}